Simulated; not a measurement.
{"title": "HCl turning OH into H₂O, on hydroxylated monoclinic ZrO₂(-111), with 4.5 bridging OH per nm²", "sort": "an anion's removal by an acid", "process": "chemical etching, by neutral molecules or atoms in a vacuum, with no ions, light or solvent", "equation": "*Zr + *OH + HCl(g) → *Zr–Cl + H₂O(g)", "notation": "A star marks an atom that is bound to the rest of the solid, a dot a dangling bond, and (g) one molecule or atom in the gas.", "surface": "hydroxylated monoclinic ZrO₂(-111), with 4.5 bridging OH per nm².", "molecules": ["HCl, hydrogen chloride"], "series": [{"series": "A molecule parts over two of the surface's atoms (the proton's relay: none; the surface: hydroxylated monoclinic ZrO₂(-111), with 4.5 bridging OH per nm²; the atoms to which its halves are drawn: Zr and OH)", "what_changes": "the etchant", "here": "HCl"}, {"series": "A molecule parts over two of the surface's atoms (the etchant: HCl; the surface: hydroxylated monoclinic ZrO₂(-111), with 4.5 bridging OH per nm²; the atoms to which its halves are drawn: Zr and OH)", "what_changes": "the proton's relay", "here": "none"}, {"series": "A molecule parts over two of the surface's atoms (the etchant: HCl; the proton's relay: none; the atoms to which its halves are drawn: a cation and OH)", "what_changes": "the surface and its site", "here": "hydroxylated monoclinic ZrO₂(-111), with 4.5 bridging OH per nm²; Zr and OH"}], "method": {"slab": "The slab was cut from the bulk crystal, with 3 trilayers, of which the lowest is held. Water was split on it, at places that were sought with the learned potential PET-MAD and ranked in r²SCAN+rVV10. Its back has the same ending, which is held too. For this record DFT relaxed all but the 45 held atoms of the slab's 126 (Zr₃₆H₁₂O₇₈), in a periodic cell of 11.97 by 12.18 Å at 114° (1.33 nm²) that is 25 Å high.", "dft": "Plane-wave PAW DFT, with a cutoff of 540 eV (around which the plane waves fade out), the Γ point alone, Gaussian smearing of 0.01 eV and a dipole correction. Each gas is one molecule in a box, at the same cutoff. Structures were converged on r²SCAN+rVV10's own forces, to 0.03 eV/Å unless a doubt says otherwise, by our optimiser, in which a learned potential only chooses the next point. Each energy is then a single point with a search for lower electronic states, magnetic ones included. The values in HSE06-D3(BJ), rev-vdW-DF2, RPBE and ωB97M-V are such single points on r²SCAN+rVV10's structures, and not those methods' own minima or saddles. RPBE has no dispersion term, so can put a state that dispersion binds, as it does a large adsorbed molecule, far too high.", "search": "Paths were searched with the potential PET-MAD (PET-MAD-S 1.6, learned from r²SCAN without spin), with D3(BJ) added. From 7 choices of reacting atoms it relaxed 128 poses with the bonds half made, tried to climb from 16 of them to saddles, and drove the bonds from 16 other starts, and found 14 paths, repeats included. The choices were of these sorts: over two bonded atoms; over two atoms that aren't bonded. One of the lowest paths was then tried in DFT. A lower path, or another reaction altogether, may exist. Any barrier between the gas and the path's start wasn't searched for in DFT. Beside those counts, a second search from 29 new starts, with another learned potential, offered DFT two further paths. The lowest product was also sought by a second search, from new starts.", "zero_point_terms": "They are harmonic, from the vibrations of 6 atoms at and around the reacting bonds, with all the others held."}, "known_errors": ["This sort of step hasn't been checked against measurements. Where 17 saddles from the same search were set against experiments, mostly for small molecules on silicon and metals, r²SCAN+rVV10's energy from the gas was off by 0.38 eV on average (70% of their mean size), and too low in 16.", "In a random 44 steps with a whole barrier, a harder search from another seed moved that by a mean 0.04 eV (3%), and lowered no highest saddle by over 0.05 eV, but in two it found only a barrier 0.3 or 0.5 eV (5 or 48%) higher. Of eight with a partial or stray path, it lowered one by 1.05 eV (75% of those barriers' mean). Of 11 with no barrier, it gave a saddle in one. ", "Energies are electronic ones, extrapolated to no smearing, with no zero-point, thermal or entropy terms and no spin–orbit coupling. They hold for this slab and coverage, and the slab's size wasn't varied for this case."], "reacting_bonds": {"mechanism_searched": "The molecule's Cl goes to Zr. Its H goes to OH, which leaves as H₂O.", "site_and_mechanism": "over two bonded atoms", "bonds_to_form": ["Zr97–Cl127", "O119–H128"], "bonds_to_break": ["Cl127–H128"], "bonds_free_to_break_or_stay": ["O119–Zr97", "O119–Zr103"]}, "outcome": "No barrier was found along this path. DFT followed it downhill to the reacted state. It starts 0.23 eV below the reactants apart, with the gas's nearest atom 2.5 Å from one of the surface's. The step's largest rise is from the path's end to the products apart.", "values": [{"quantity": "barrier from the path's start to its end", "definition": "No saddle was found, in r²SCAN+rVV10. The other methods didn't test that.", "eV": {"r²SCAN+rVV10": 0.0}}, {"quantity": "largest rise", "definition": "Each method's own largest rise from one state to a later one, between the reactants and the products, among the states that it calculated. In r²SCAN+rVV10 it's from the path's end to the products apart.", "eV": {"r²SCAN+rVV10": 1.27, "HSE06-D3(BJ)": 1.21, "rev-vdW-DF2": 1.12, "RPBE": 0.64, "ωB97M-V": 1.26}, "agreement": "The slab's 4 methods with dispersion span 0.15 eV, or 12% of r²SCAN+rVV10's value.", "zero_point_term_to_add_eV": {"r²SCAN+rVV10": -0.11}}, {"quantity": "reaction energy", "definition": "The energy of the products apart less that of the reactants apart. It's negative where the step releases energy. The surface after was relaxed from this path's end, and may not be in its lowest form.", "eV": {"r²SCAN+rVV10": -0.5, "HSE06-D3(BJ)": -0.69, "rev-vdW-DF2": -0.47, "RPBE": -0.54, "ωB97M-V": -0.5}, "agreement": "The slab's 4 methods with dispersion agree on the sign, and span 0.22 eV, or 44% of r²SCAN+rVV10's value. RPBE, without dispersion, has the same sign as r²SCAN+rVV10.", "zero_point_term_to_add_eV": {"r²SCAN+rVV10": 0.04}}, {"quantity": "reaction energy to the lowest product found", "definition": "The same equation's energy, to the lowest product of a separate search over sites and conformers, which a learned potential proposed and DFT relaxed. No path to that product was calculated. This case's series take this value. Its route or site: over two bonded atoms. In it Zr97 is bonded to O110, O89, O95, O86, O107, O77 and Cl127; Zr103 is bonded to O82, O86, O114, O107, O117 and O111; Cl127 is bonded to Zr97.", "eV": {"r²SCAN+rVV10": -0.64, "HSE06-D3(BJ)": -0.79, "rev-vdW-DF2": -0.57, "RPBE": -0.54, "ωB97M-V": -0.67}, "agreement": "The slab's 4 methods with dispersion agree on the sign, and span 0.22 eV, or 34% of r²SCAN+rVV10's value. RPBE, without dispersion, has the same sign as r²SCAN+rVV10."}, {"quantity": "reaction energy before anything leaves", "definition": "The energy of the path's end less that of the reactants apart.", "eV": {"r²SCAN+rVV10": -1.77, "HSE06-D3(BJ)": -1.9, "rev-vdW-DF2": -1.59, "RPBE": -1.18, "ωB97M-V": -1.76}, "agreement": "The slab's 4 methods with dispersion agree on the sign, and span 0.31 eV, or 18% of r²SCAN+rVV10's value. RPBE, without dispersion, has the same sign as r²SCAN+rVV10.", "zero_point_term_to_add_eV": {"r²SCAN+rVV10": 0.15}}, {"quantity": "desorption energy of what leaves", "definition": "The energy of the products apart less that of the path's end. It includes the surface's relaxation afterwards, and no barrier to it was searched for.", "eV": {"r²SCAN+rVV10": 1.27, "HSE06-D3(BJ)": 1.21, "rev-vdW-DF2": 1.12, "RPBE": 0.64, "ωB97M-V": 1.26}, "agreement": "The slab's 4 methods with dispersion agree on the sign, and span 0.15 eV, or 12% of r²SCAN+rVV10's value. RPBE, without dispersion, has the same sign as r²SCAN+rVV10.", "zero_point_term_to_add_eV": {"r²SCAN+rVV10": -0.11}}], "states": {"about": "All of these are r²SCAN+rVV10's, unless a key names another method. An atom's number is its place in the cell, and a bonded neighbour is any atom within about 1.3 times the sum of the covalent radii, which at a saddle can be a mere contact. Energies count from the surface before the step, with any arriving gas far away. Stiff vibrations are the harmonic ones above 1300 cm⁻¹, of the atoms around the reacting bonds alone. A slab's gap and edges are those of the whole thin slab at its k-points, surface states and underside included, so they aren't the material's own. Where a molecule has no bound empty level, its LUMO is a state of its box. The dipole is the whole cell's, and is positive where its positive end is on top.", "in_order": [{"state": "the surface before the step", "is": "a minimum", "lengths_Å": {"O119–Zr97": 2.19, "O119–Zr103": 2.36}, "stiff_vibrations_per_cm": [3778], "bonded_neighbours_Å": {"Zr97": "O110 2.08, O95 2.15, O89 2.16, O119 2.19, O107 2.20, O86 2.21, O77 2.27", "Zr103": "O82 2.07, O86 2.14, O107 2.17, O114 2.19, O117 2.22, O111 2.27, O119 2.36", "O119": "H125 0.96, Zr97 2.19, Zr103 2.36"}, "bader_charges_e": {"Zr97": 2.67, "Zr103": 2.7, "O119": -1.26}, "gap_eV": {"r²SCAN+rVV10": 4.43, "HSE06-D3(BJ)": 5.56}, "band_edges_from_the_vacuum_eV": {"r²SCAN+rVV10": {"highest_filled": -6.52, "lowest_empty": -2.09}, "HSE06-D3(BJ)": {"highest_filled": -7.22, "lowest_empty": -1.67}}, "dipole_e_Å": 0.0}, {"state": "the arriving gas", "is": "a molecule of HCl", "lengths_Å": {"Cl127–H128": 1.28}, "stiff_vibrations_per_cm": [2974], "bonded_neighbours_Å": {"Cl127": "H128 1.28", "H128": "Cl127 1.28"}, "bader_charges_e": {"Cl127": -0.29, "H128": 0.29}, "homo_lumo_gap_eV": {"r²SCAN+rVV10": 7.77, "HSE06-D3(BJ)": 8.29}}, {"state": "the path's start", "is": "no minimum, but the point from which DFT's free relaxation began, as the potential's search placed it", "energy_eV": -0.23, "lengths_Å": {"Zr97–Cl127": 5.08, "O119–H128": 2.46, "Cl127–H128": 1.29, "O119–Zr97": 2.19, "O119–Zr103": 2.47}}, {"state": "the path's end", "is": "a minimum", "energy_eV": -1.77, "lengths_Å": {"Zr97–Cl127": 2.6, "O119–H128": 0.99, "Cl127–H128": 2.14, "O119–Zr97": 3.81, "O119–Zr103": 2.31}, "stiff_vibrations_per_cm": [1611, 3350, 3768], "bonded_neighbours_Å": {"Zr97": "O110 2.08, O89 2.11, O95 2.14, O107 2.19, O86 2.20, O77 2.27, Cl127 2.60", "Zr103": "O82 2.03, O111 2.16, O86 2.18, O107 2.19, O117 2.21, O114 2.22, O119 2.31", "O119": "H125 0.97, H128 0.99, Zr103 2.31", "Cl127": "Zr97 2.60", "H128": "O119 0.99"}, "bader_charges_e": {"Zr97": 2.65, "Zr103": 2.71, "O119": -1.23, "Cl127": -0.74, "H128": 0.63}, "gap_eV": {"r²SCAN+rVV10": 4.34, "HSE06-D3(BJ)": 5.41}, "dipole_e_Å": -0.21}, {"state": "the surface after the step", "is": "a minimum", "lengths_Å": {"Zr97–Cl127": 2.51}, "bonded_neighbours_Å": {"Zr97": "O110 2.08, O89 2.11, O95 2.13, O86 2.21, O107 2.22, O77 2.32, Cl127 2.51", "Zr103": "O82 1.97, O107 2.13, O86 2.17, O111 2.19, O114 2.19, O117 2.20", "Cl127": "Zr97 2.51"}, "bader_charges_e": {"Zr97": 2.64, "Zr103": 2.67, "Cl127": -0.73}, "gap_eV": {"r²SCAN+rVV10": 4.08, "HSE06-D3(BJ)": 5.11}, "band_edges_from_the_vacuum_eV": {"r²SCAN+rVV10": {"highest_filled": -6.67, "lowest_empty": -2.59}, "HSE06-D3(BJ)": {"highest_filled": -7.3, "lowest_empty": -2.18}}, "dipole_e_Å": -0.37}, {"state": "the leaving gas", "is": "a molecule of H₂O", "lengths_Å": {"O119–H128": 0.96}, "stiff_vibrations_per_cm": [1641, 3810, 3912], "bonded_neighbours_Å": {"O119": "H128 0.96, H125 0.96", "H128": "O119 0.96"}, "bader_charges_e": {"O119": -1.13, "H128": 0.57}, "homo_lumo_gap_eV": {"r²SCAN+rVV10": 7.22, "HSE06-D3(BJ)": 7.97}}]}, "structures": {"about": "Positions in Å of the reacting groups and the atoms that hold them, with the vacuum along +z. The minima and saddles are r²SCAN+rVV10's. The slab is periodic in its plane, so two bonded atoms may be printed a cell apart.", "the path's start": "O77 7.30 1.99 12.11; O82 11.74 2.84 13.20; O86 8.99 3.65 13.42; O89 8.10 0.05 13.69; O95 6.58 3.88 14.26; Zr97 7.76 2.07 14.34; Zr103 10.63 3.53 14.79; O107 9.83 1.52 14.83; O110 5.83 1.48 14.86; O111 12.16 5.19 14.87; O114 9.64 5.45 15.12; O117 12.36 2.55 15.77; O119 8.58 3.10 16.10; H125 8.10 3.86 16.45; Cl127 7.83 1.51 19.39; H128 8.26 2.04 18.30", "the path's end": "O77 7.30 1.99 12.10; O82 11.78 2.82 13.18; O86 8.94 3.63 13.50; O89 8.10 0.05 13.67; O95 6.60 3.84 14.46; Zr97 7.70 2.01 14.33; Zr103 10.73 3.57 14.74; O107 9.78 1.61 14.90; O110 5.71 1.42 14.51; O111 12.16 5.19 14.83; O114 9.62 5.45 15.14; O117 12.43 2.52 15.70; O119 10.03 3.51 16.95; H125 9.53 4.32 17.10; Cl127 7.54 1.72 16.90; H128 9.40 2.77 17.10"}, "notes_on_the_results": {"doubts": ["Every OH bridges two Zr, whereas half of those on the like face of HfO₂ are terminal, so the two differ in their sites as well as their cation."]}, "run_times": ["search for the step's paths with the learned potential PET-MAD and D3(BJ) (128 atoms): 2,725 s on 16 vCPUs (AMD EPYC).", "starts for a second search with the learned potential PET-MAD and D3(BJ) (128 atoms): 630 s on 8 vCPUs (AMD EPYC).", "searches for saddles and their ends with a learned potential, and not DFT (128 atoms): 52 s on one shared H100.", "single points on a second search's paths with the learned potential PET-MAD and D3(BJ) (128 atoms): 333 s on 4 vCPUs (AMD EPYC).", "r²SCAN+rVV10 relaxation, with the learned potential PET-MAD choosing the steps, 9 runs (125 to 128 atoms): 39 to 171 s each on 16 vCPUs (AMD EPYC, Intel Xeon).", "r²SCAN+rVV10 single point, with a search for lower electronic states, 11 runs (125 to 128 atoms): 72 to 221 s each on 16 vCPUs (AMD EPYC, Intel Xeon, Intel Xeon 6975P-C).", "r²SCAN+rVV10 relaxation of a molecule in the DFT code, with the learned potential PET-MAD choosing the steps, 2 runs (2 to 3 atoms): 11 to 28 s each on 8 vCPUs (AMD EPYC, Intel Xeon).", "r²SCAN+rVV10 single point of a molecule in the DFT code, with a search for lower electronic states, 2 runs (2 to 3 atoms): 15 to 28 s each on 8 vCPUs (AMD EPYC, Intel Xeon).", "r²SCAN+rVV10 search for saddles and their ends in the DFT code, with the learned potential PET-MAD choosing the steps (128 atoms): 230 s on 16 vCPUs (Intel Xeon).", "search for the lowest product with the learned potential PET-MAD and D3(BJ) (128 atoms): 262 s on 16 vCPUs (Intel Xeon).", "first guesses at the step's saddles with the learned potential PET-MAD and D3(BJ) (128 atoms): 287 s on 16 vCPUs (Intel Xeon).", "relaxations with a learned potential, and not DFT (125 atoms): 14 s on one shared H100.", "checks of the proposed structures with the learned potential PET-MAD and D3(BJ) (128 atoms): 34 s on 8 vCPUs (Intel Xeon).", "relaxations with the learned potential PET-MAD and D3(BJ) (125 atoms): 68 s on 8 vCPUs (Intel Xeon).", "rev-vdW-DF2 single point, with a search for lower electronic states, 2 runs (125 to 126 atoms): 62 to 66 s each on 16 vCPUs (AMD EPYC).", "RPBE single point, with a search for lower electronic states, 2 runs (125 to 126 atoms): 30 to 47 s each on 16 vCPUs (AMD EPYC).", "HSE06-D3(BJ) single point, with a search for lower electronic states (125 atoms): 15 s on one H200.", "ωB97M-V single point, with a search for lower electronic states, 2 runs (125 to 126 atoms): 36 to 40 s each on one H200.", "rev-vdW-DF2 single point of a molecule in the DFT code, with a search for lower electronic states, 2 runs (2 to 3 atoms): 12 to 19 s each on 8 vCPUs (AMD EPYC).", "RPBE single point of a molecule in the DFT code, with a search for lower electronic states, 2 runs (2 to 3 atoms): 6 to 12 s each on 8 vCPUs (AMD EPYC).", "HSE06-D3(BJ) single point of a molecule in the DFT code, with a search for lower electronic states, 2 runs (2 to 3 atoms): 14 to 18 s each on 8 vCPUs (AMD EPYC).", "ωB97M-V single point of a molecule in the DFT code, with a search for lower electronic states, 2 runs (2 to 3 atoms): 33 to 58 s each on 8 vCPUs (AMD EPYC).", "HSE06-D3(BJ) single point, with a search for lower electronic states (126 atoms): 18 s on one H100.", "rev-vdW-DF2 single points on 2 structures in the DFT code, with a search for lower electronic states (128 atoms): 82 s on 16 vCPUs (AMD EPYC).", "RPBE single points on 2 structures in the DFT code, with a search for lower electronic states (128 atoms): 99 s on 16 vCPUs (Intel Xeon).", "HSE06-D3(BJ) single points on 2 structures in the DFT code, with a search for lower electronic states (128 atoms): 33 s on one H200.", "ωB97M-V single points on 2 structures in the DFT code, with a search for lower electronic states (128 atoms): 77 s on one H200.", "r²SCAN+rVV10 force constants by finite differences in the DFT code, 3 runs (125 to 128 atoms): 159 to 317 s each on 16 vCPUs (AMD EPYC).", "r²SCAN+rVV10 force constants by finite differences in the DFT code, 2 runs (2 to 3 atoms): 27 to 62 s each on 8 vCPUs (AMD EPYC)."]}